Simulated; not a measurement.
{"step": "Ge–H–Ge → Ge–Ge + H on a nearby anion, in a cell of charge +1", "site": "a vacancy of O", "place": "1.5 Å into the Ge from interface 1, Ge(001) under GeO₂", "stack": "GeO₂ on Ge(001) (model 2)", "series": ["the reactions of one O vacancy (at O138, a vacancy of O) in a stack of GeO₂ on Ge(001) (model 2), by the reagent"], "model": "The clean cell has 192 atoms and is 11.4 × 11.4 Å in the plane. It repeats 18 Å of Ge and 10 Å of amorphous GeO₂, with no vacuum. In the plane the Ge has r²SCAN's lattice constant (a = 5.677 Å). The film is one small, fully bonded network of about 3.7 g/cm³, which stands in for the glass. The channel's atoms with one, two and three bonds to O number 3, 6 and 1 at interface 1, and 3, 3 and 4 at interface 2. The cell is one of 48 networks that were annealed by switching bonds under a model of springs, with four H atoms on chosen sorts of site. The learned potential PET-MAD relaxed the lowest, and r²SCAN chose among eight for a low energy, a clean gap, a small field in the channel and a usual density. The cell was aged until 47 anneals and pushes with PET-MAD proposed nothing that r²SCAN put 0.01 eV lower. r²SCAN then relaxed its atoms and its period. A real interface has many local structures, and this is only one.", "method": "Plane-wave PAW DFT in our DFT code, with waves that fade out about a cutoff of 510 eV and end at 561, the one k-point (¼, ¼, ¼) and 0.01 eV of Gaussian smearing. A model of springs sketched routes for this step, with its possible partners and the sides from which they meet. A learned potential followed those, and proposed 4 routes. The meta-GGA r²SCAN took a single point at each one's top, and relaxed the ends of the lowest 2, with all atoms free in a fixed lattice. It ran a climbing-image nudged elastic band of five inner images on 1 of them. The screened hybrid HSE06 then relaxed that route's ends and band again. The values in the double range-separated hybrid HISS are single points on HSE06's structures. A charge's periodic images are removed by this study's own solution of Komsa and Pasquarello's model for layered dielectrics. A band edge is the bulk's in the same functional, lined up by the potential in its layer. Every functional's start, top and end were solved with a search for lower electronic states. This is one step at one site of one model, and another mechanism can be lower. The energies have no vibrations, tunnelling or temperature.", "known_errors": "Against 10 measured activation energies of H₂'s reaction with dangling bonds and of the H's loss, with zero-point terms, HSE06 was 0.35 eV off on average (16% of their size). That missed our marks, but beat predicting no change between like cases. The others' mean misses were: HISS 0.36 eV (17%), r²SCAN 0.39 eV (18%). At the Si and Ge of a channel, its barriers counted from H₂ in the gas were on average 0.33 eV too low (21%), and its energies to free an H atom 0.48 eV too high (18%). Some of the measured barriers count from H₂ dissolved in the oxide, which could move that first error by 0.1 eV (6%) either way. Those are all in Si, SiGe, SiC or SiO₂, and no other material's, passivant's or step's energy was checked. In 162 cases drawn at random, a wider search from another seed found a top over 0.1 eV lower in r²SCAN for 11, by up to 1.05 eV (65% of its barrier). In 124 cases, VASP's r²SCAN barrier on the same structures differed by 0.01 eV on average (0.9%).", "notes": ["In r²SCAN another route's end, with the products placed otherwise, lies 0.24 eV under this one's, so the barrier from there is that much higher."], "conventions": "The reaction energy is the end's less the start's. Each is this route's own local minimum, with the reactants or the products side by side, and their lowest form can lie well under it. Atoms keep their numbers in the clean stack, but for added ones and the site's own H, which follow those, and z runs across the layers. Each near atom is given in one periodic image, so a bond may cross the cell's edge. An IAO charge is an atom's charge in our DFT code's intrinsic atomic orbitals. This thin cell's gap is wider than the bulk's, so it can hold a carrier on atoms that it would leave in a thick layer.", "bonds_in_HSE06": {"broken": ["Ge94–H193", "Ge126–H193"], "formed": ["Ge94–Ge126", "O133–H193"]}, "barrier_eV": {"HSE06": 0.86, "HISS": 1.04, "r²SCAN": 0.84}, "reverse_barrier_eV": {"HSE06": 1.54, "HISS": 1.76, "r²SCAN": 1.41}, "reaction_energy_eV": {"HSE06": -0.69, "HISS": -0.72, "r²SCAN": -0.58}, "agreement_of_the_functionals": {"spread_of_the_barrier": "0.20 eV, or 23% of HSE06's barrier", "all_give_the_reaction_energy_one_sign": true}, "paths": {"HSE06": {"distance_along_it_angstrom": [0.0, 0.79, 1.6, 2.33, 3.14, 4.05, 4.72], "uncorrected_energy_eV": [0.0, 0.13, 0.84, -0.23, -0.48, -0.6, -0.72], "lengths_angstrom": {"Ge94–Ge126": [3.27, 3.11, 2.78, 2.6, 2.53, 2.51, 2.5], "Ge94–H193": [1.69, 1.69, 1.98, 2.55, 2.88, 3.39, 3.9], "Ge126–H193": [1.75, 1.78, 2.01, 2.48, 2.93, 3.63, 4.08], "O133–H193": [2.85, 2.37, 1.47, 0.98, 0.97, 0.97, 0.99]}}, "r²SCAN": {"distance_along_it_angstrom": [0.0, 0.76, 1.61, 2.31, 3.13, 4.08, 4.76], "uncorrected_energy_eV": [0.0, 0.12, 0.82, -0.13, -0.38, -0.51, -0.61], "lengths_angstrom": {"Ge94–Ge126": [3.29, 3.13, 2.79, 2.62, 2.54, 2.52, 2.51], "Ge94–H193": [1.69, 1.69, 1.98, 2.53, 2.86, 3.43, 3.9], "Ge126–H193": [1.75, 1.78, 2.02, 2.47, 2.94, 3.68, 4.08], "O133–H193": [2.85, 2.41, 1.48, 0.99, 0.97, 0.97, 0.99]}}}, "hydrogen's_vibrations_in_r²SCAN": {"moving_atoms_with_all_others_held": ["H193"], "harmonic_modes_per_cm": {"start": [661, 835, 1489], "top": ["1152i", 844, 1054], "end": [617, 1075, 3188]}, "zero_point_energy_to_add_eV": {"barrier": {"H": -0.067, "D": -0.048}, "reverse_barrier": {"H": -0.185, "D": -0.131}, "reaction_energy": {"H": 0.118, "D": 0.083}}}, "rates": {"about": "Estimates as (kT/h) exp(−barrier/kT), with any zero-point term above, and with no entropy or tunnelling. They are for atoms that already lie as at that end, so the supply of a reactant isn't in them. A barrier under 0.15 eV has none, nor has a path with no top between its ends, or an end that is held or that lies over a dip. The isotope ratio is from the harmonic partition functions of the modes above. An error of 0.1 eV is a factor of 18 at 125 °C, and of 6 at 400 °C.", "forward at 125 °C": {"log10_per_second": {"HSE06": 2.9, "HISS": 0.6, "r²SCAN": 3.1}, "spread_in_decades": 2.5, "rate_over_that_with_D_for_every_moving_H": 1.9}, "forward at 400 °C": {"log10_per_second": {"HSE06": 7.2, "HISS": 5.9, "r²SCAN": 7.4}, "spread_in_decades": 1.5, "rate_over_that_with_D_for_every_moving_H": 1.6}, "reverse at 125 °C": {"log10_per_second": {"HSE06": -4.2, "HISS": -7.0, "r²SCAN": -2.6}, "spread_in_decades": 4.4, "rate_over_that_with_D_for_every_moving_H": 5.0}, "reverse at 400 °C": {"log10_per_second": {"HSE06": 3.0, "HISS": 1.4, "r²SCAN": 4.0}, "spread_in_decades": 2.6, "rate_over_that_with_D_for_every_moving_H": 2.7}}, "electrons_in_HSE06": {"gap of Ge, eV": 0.67, "start": {"iao_charges": {"H193": -0.13, "Ge126": 1.1, "Ge94": 0.65, "O133": -0.85}}, "top": {"iao_charges": {"H193": 0.15, "Ge126": 0.95, "Ge94": 0.48, "O133": -0.78}}, "end": {"iao_charges": {"H193": 0.4, "Ge126": 0.9, "Ge94": 0.42, "O133": -0.72}}}, "ends_in_HSE06": {"start": [{"atom": "H193", "bonds_angstrom": {"Ge94": 1.689, "Ge126": 1.749}, "bond_angles_degrees": [143.8]}, {"atom": "Ge126", "bonds_angstrom": {"O165": 1.727, "O152": 1.745, "H193": 1.749, "Ge92": 2.436}, "bond_angles_degrees": [97.9, 103.6, 104.3, 108.6, 113.9, 126.2]}, {"atom": "Ge94", "bonds_angstrom": {"H193": 1.689, "O184": 1.752, "Ge87": 2.423, "Ge88": 2.425}, "bond_angles_degrees": [100.7, 104.8, 107.0, 108.2, 109.3, 124.4]}, {"atom": "O133", "bonds_angstrom": {"Ge130": 1.745, "Ge99": 1.77}, "bond_angles_degrees": [120.5]}], "end": [{"atom": "H193", "bonds_angstrom": {"O133": 0.987}}, {"atom": "Ge126", "bonds_angstrom": {"O165": 1.772, "O152": 1.774, "Ge92": 2.456, "Ge94": 2.498}, "bond_angles_degrees": [98.8, 102.8, 106.2, 109.2, 115.1, 125.0]}, {"atom": "Ge94", "bonds_angstrom": {"O184": 1.787, "Ge88": 2.441, "Ge87": 2.445, "Ge126": 2.498}, "bond_angles_degrees": [100.0, 102.8, 106.0, 113.6, 115.1, 119.8]}, {"atom": "O133", "bonds_angstrom": {"H193": 0.987, "Ge130": 1.836, "Ge99": 1.899}, "bond_angles_degrees": [105.4, 123.7, 125.8]}]}, "near_atoms_in_HSE06_angstrom": {"start": {"H193": [0.63, -0.17, -0.8], "O133": [-0.95, 0.7, 1.41], "Ge94": [-0.07, -0.98, -2.1], "Ge126": [2.11, 0.57, -0.23], "O165": [1.57, 1.68, 0.97], "Ge99": [-0.06, 2.23, 1.47], "O184": [-1.18, -2.05, -1.26], "Ge130": [-1.04, -0.33, 2.82], "O152": [2.86, -0.86, 0.41], "O158": [-1.54, -1.87, 2.18], "O140": [0.52, -0.48, 3.54], "Ge87": [-1.42, 0.69, -3.23], "Ge96": [-1.32, 3.44, -0.24], "Ge125": [-2.75, 1.92, -1.57], "H100": [0.15, 2.83, 2.85], "O175": [-3.76, -0.65, 1.07], "Ge122": [-3.05, -2.22, 1.37], "Ge92": [2.99, 1.99, -2.0], "Ge88": [1.61, -2.35, -3.19], "O180": [-1.99, 0.44, 4.09], "Ge95": [-2.46, -3.23, -1.64], "Ge2": [-4.31, 0.56, -0.14], "Ge120": [4.04, -2.11, -0.13], "O135": [-2.62, 2.72, 2.7], "O134": [4.54, 1.46, 2.04], "Ge115": [-2.62, 2.04, 4.31], "Ge80": [0.06, -3.71, -4.55]}, "top, those over 0.1 Å from the start": {"H193": [0.0, 0.0, 0.0], "O133": [-0.73, 0.54, 1.15], "Ge94": [-0.05, -0.85, -1.79], "Ge126": [1.93, 0.46, -0.34], "O165": [1.63, 1.75, 0.84], "Ge99": [0.0, 2.22, 1.35], "O184": [-1.22, -2.01, -1.15], "Ge130": [-0.96, -0.4, 2.67], "O158": [-1.49, -1.93, 2.07], "O140": [0.59, -0.5, 3.42], "H100": [0.1, 2.61, 2.82], "Ge88": [1.55, -2.25, -3.07], "O180": [-1.93, 0.43, 3.85], "O135": [-2.64, 2.71, 2.59], "Ge115": [-2.57, 2.01, 4.2]}, "end, those over 0.1 Å from the start": {"H193": [-1.99, 0.45, 1.13], "O133": [-1.11, 0.64, 1.55], "Ge94": [0.08, -0.89, -1.88], "Ge126": [1.76, 0.29, -0.47], "O165": [1.37, 1.39, 0.87], "Ge99": [-0.09, 2.22, 1.33], "O184": [-1.12, -1.98, -1.12], "Ge130": [-1.07, -0.41, 3.06], "O152": [2.82, -0.91, 0.3], "O158": [-1.52, -1.89, 2.3], "O140": [0.55, -0.38, 3.57], "Ge87": [-1.33, 0.62, -3.2], "Ge96": [-1.39, 3.42, -0.35], "Ge125": [-2.79, 1.89, -1.68], "H100": [0.15, 2.73, 2.74], "O175": [-3.43, -0.53, 0.95], "Ge92": [2.9, 1.88, -1.95], "O180": [-2.04, 0.45, 4.21], "Ge95": [-2.35, -3.17, -1.62], "O134": [4.62, 1.41, 2.09]}}, "run_times": ["r²SCAN relaxation in our DFT code (192 atoms): 68 s on 16 vCPUs (AMD EPYC).", "r²SCAN single point with a search for lower states in our DFT code, 4 runs (192 atoms): 164 to 439 s each on 16 vCPUs (AMD EPYC, Intel Xeon).", "sketches of the reaction's routes from a model of springs: 6 s on 2 vCPUs (Intel Xeon).", "searches for saddles and their ends with a learned potential, and not DFT (192 atoms): 22 s on one shared H100.", "r²SCAN single point in our DFT code, 4 runs (192 atoms): 49 to 93 s each on 16 vCPUs (AMD EPYC, AMD EPYC 9755).", "r²SCAN relaxation of a reaction's end in our DFT code, 4 runs (192 atoms): 148 to 428 s each on 16 vCPUs (AMD EPYC, AMD EPYC 9755, Intel Xeon).", "r²SCAN elastic band in our DFT code (192 atoms): 734 s on 32 vCPUs (AMD EPYC).", "HSE06 relaxation in our DFT code (192 atoms): 273 s on 32 vCPUs (AMD EPYC).", "HSE06 single point with a search for lower states in our DFT code (192 atoms): 41 s on one H200.", "HSE06 relaxation of a reaction's end in our DFT code, 2 runs (192 atoms): 265 to 534 s each on 32 vCPUs (AMD EPYC, Intel Xeon).", "HSE06 elastic band in our DFT code (192 atoms): 2,021 s on 32 vCPUs (AMD EPYC).", "HSE06 single point with a search for lower states in our DFT code, 3 runs (192 atoms): 694 to 1,564 s each on 32 vCPUs (AMD EPYC, Intel Xeon).", "HISS single point with a search for lower states in our DFT code, 3 runs (192 atoms): 751 to 1,147 s each on 32 vCPUs (AMD EPYC, Intel Xeon).", "HISS single point with a search for lower states in our DFT code (192 atoms): 61 s on one H200.", "r²SCAN displacements of hydrogen in our DFT code, 3 runs (192 atoms): 198 to 359 s each on 16 vCPUs (AMD EPYC, Intel Xeon 6975P-C)."]}